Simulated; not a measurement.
{"material": "amorphous SiO₂/largely crystalline HfO₂ with an oxide layer of 50% Ba and 50% In, at 3.6×10¹⁴ cations/cm²", "family": "thinner and thicker dipole layers between amorphous silica and largely crystalline hafnia", "design": {"dopant": "Ba", "codopant": "In", "share": 50, "cations": 4}, "added_cations_1e14_per_cm2": {"Ba": 1.81, "In": 1.81}, "method": "Learned potentials made this structure. NEP89 quenched the two films, and PET-MAD relaxed them, and then, with every mass set to 25 u, melted the middle of the stack at 5000 K, held it at 3200 K for 4.5 ps, cooled it to 1400 K in 9 ps and then to 100 K, and relaxed it. r²SCAN at 500 eV (PAW, Γ point, dipole correction) then relaxed it for up to 12 steps, towards 0.12 eV/Å. Atoms tagged 0 stayed where the potentials put them, and those tagged 2 moved as one body. The undoped stacks' and crystalline oxides' values were calculated beforehand in the DFT code, with the same PAW files. A threshold shift is the vacuum step of a blank, which is the same stack with a layer of HfO₂, less this stack's. The blank's layer has as many cations as this one. What HSE06 adds to the blank is taken from a blank with eight. No cell was tested for whether bonds still join the silica to the hafnia.", "check_against_measurements": "At this dose the method failed its check. With La, Al and Y, mean shifts from the blank were 0.165 V off, where predicting no shift gives 0.166, though the three came out in the measured order. From the stack with no layer, which wasn't the check's zero, they were 0.05 V off. The measured values were interpolated or scaled from other doses, and the other elements and quantities are unchecked at this one. No measured shift was compared for Ba. No measured shift was compared for In.", "limits": "There is no silicon channel, gate metal or fixed charge, and the layer was put at the interface by hand. The potentials have no explicit long-range electrostatics. PET-MAD's energies favour large dipoles more than r²SCAN's do, so it probably exaggerates differences between layers. The slab's free faces can set its gap. The melt's height is fixed by an assumed volume for each oxide, which the added thickness mostly repeats.", "note": "This is one small glass. Its step scatters from glass to glass by 0.6 to 1.2 V, depending on the layer, so only the mean of many is a prediction. A state's shares are as the DFT code divides it among the atoms, and another division would give other shares.", "zero_of_the_shifts": "The blank only adds HfO₂ to HfO₂, which should shift nothing, yet its vacuum step lies 0.21 ± 0.05 V from that of the stack with no layer, for an unknown cause. So the zero of these shifts is unsure by about that much, and those from the blank were mostly more negative than the measured ones.", "threshold_shift_of_all_cells_V": {"mean": -0.468, "standard_error": 0.082, "cells": 128, "mean_from_the_stack_with_no_layer": -0.255}, "r2SCAN": {"vacuum_step_hafnia_less_silica_eV": -1.061, "slab_gap_eV": 4.085, "highest_filled_state_shares": {"O": 0.94, "Si": 0.04, "Hf": 0.01, "In": 0.0, "Ba": 0.01}, "lowest_empty_state_shares": {"O": 0.42, "Si": 0.01, "Hf": 0.53, "In": 0.04, "Ba": 0.0}, "threshold_shift_V": -0.128, "largest_force_left_eV_per_angstrom": 0.146, "dopants": {"Ba": {"effective_coordination_number": 6.94, "oxygen_bond_angstrom": 2.815, "share_of_its_oxygens_on_Si": 0.53, "share_of_its_oxygens_on_Hf": 0.47}, "In": {"effective_coordination_number": 4.74, "oxygen_bond_angstrom": 2.114, "share_of_its_oxygens_on_Si": 0.6, "share_of_its_oxygens_on_Hf": 0.7}}, "Si_O_Si_bridges": 43, "oxygens_on_one_Si": 10, "O_O_bonds": 0}, "structure_from_the_learned_potentials": {"cell_angstrom": [10.5, 10.5, 28.0], "elements": "O O Si O O O O O O O Si O O O Si Si O O Si Si O O Si Si O O Si O Si Si O Si Si Si Si Si O Si Si O Si O Si O O O O O Si O O O O O O Si O O O O O O O Si O O Si O O O O O O Hf Hf Hf O O O Hf O O O O O Hf O O O Hf Hf Hf O O O Hf O O O O O Hf O O O O O O O Hf O O O O Hf O Hf O O Hf Hf O O O Hf O O O O O Hf O Hf Hf Hf Hf O Hf O O O Hf O Hf In In O O Ba O O Ba O", "tags": "101000101101001011110110100000111000111111111010111100001000001000010111221122212111221111121222212112122121221211111212211122222221111211122221111111111", "positions_angstrom": [[8.397, 8.832, 10.114], [10.096, 2.97, 6.202], [1.017, 9.807, 11.469], [10.276, 7.886, 8.325], [8.275, 9.634, 7.682], [0.673, 5.413, 7.444], [8.283, 4.88, 10.499], [6.567, 9.819, 5.537], [1.137, 6.293, 9.898], [0.946, 0.563, 12.44], [7.968, 6.648, 6.551], [5.927, 6.646, 13.655], [10.433, 0.871, 7.747], [6.603, 4.826, 8.543], [6.223, 7.304, 12.248], [10.237, 1.318, 6.192], [6.214, 1.817, 12.218], [4.636, 2.046, 17.193], [7.826, 1.728, 11.993], [2.246, 5.506, 10.804], [8.426, 7.992, 5.695], [3.792, 2.295, 11.302], [5.094, 3.032, 11.999], [3.906, 7.888, 8.101], [3.442, 6.558, 11.126], [9.047, 0.356, 5.568], [1.273, 0.52, 8.578], [5.052, 3.951, 6.722], [8.095, 9.594, 6.069], [8.754, 8.41, 8.634], [5.784, 3.956, 10.848], [3.69, 8.155, 11.099], [3.174, 2.689, 9.858], [2.573, 0.771, 6.038], [4.541, 2.48, 7.172], [5.128, 10.182, 6.202], [2.38, 8.917, 11.717], [4.731, 2.666, 15.63], [8.625, 9.112, 11.664], [7.626, 8.156, 12.508], [6.714, 5.062, 10.161], [5.027, 8.454, 11.999], [0.337, 4.357, 12.778], [2.751, 4.257, 9.92], [1.74, 5.102, 12.29], [2.347, 10.496, 7.474], [8.362, 2.249, 10.541], [4.578, 6.407, 7.952], [9.23, 3.604, 10.208], [10.409, 3.656, 11.335], [6.334, 6.496, 10.846], [7.407, 9.006, 16.905], [7.896, 7.128, 8.12], [5.435, 1.147, 6.884], [3.135, 2.264, 6.376], [9.962, 4.317, 7.164], [8.176, 0.109, 12.093], [4.354, 2.448, 8.779], [2.32, 7.533, 7.862], [6.473, 6.124, 6.194], [8.878, 5.3, 6.441], [1.109, 0.936, 5.357], [4.004, 8.577, 9.568], [0.96, 6.769, 8.338], [9.624, 3.639, 8.611], [4.681, 8.892, 7.088], [5.628, 5.337, 7.345], [1.894, 1.826, 9.348], [3.78, 10.468, 5.278], [10.216, 8.857, 11.962], [8.576, 2.408, 13.235], [0.91, 10.045, 9.847], [5.814, 5.582, 20.711], [7.069, 2.08, 22.292], [8.018, 3.699, 16.488], [6.076, 2.059, 18.604], [8.537, 5.584, 20.898], [5.814, 2.081, 20.71], [5.777, 0.332, 22.667], [3.519, 7.516, 17.091], [5.775, 7.337, 22.667], [1.869, 3.759, 18.166], [0.79, 3.226, 13.981], [9.957, 2.832, 16.69], [0.522, 3.833, 22.659], [9.653, 7.333, 21.185], [1.896, 0.348, 18.873], [9.916, 7.157, 19.004], [4.697, 3.886, 13.26], [3.273, 0.4, 17.417], [8.631, 0.147, 17.14], [7.071, 9.079, 22.292], [4.613, 0.321, 19.052], [3.289, 2.084, 20.907], [5.817, 9.078, 20.709], [9.651, 3.833, 21.184], [0.523, 0.332, 22.66], [7.092, 7.235, 18.773], [8.539, 9.082, 20.899], [7.148, 3.933, 18.264], [5.005, 6.032, 16.85], [4.401, 7.336, 21.197], [9.87, 0.422, 18.775], [8.218, 7.331, 22.715], [2.963, 3.833, 22.719], [4.586, 7.377, 19.029], [5.775, 3.835, 22.668], [3.132, 6.86, 15.25], [8.216, 3.833, 22.711], [1.814, 9.082, 22.292], [9.989, 3.849, 19.116], [0.521, 7.333, 22.66], [3.446, 3.738, 15.583], [9.219, 0.234, 15.239], [5.776, 5.508, 18.606], [1.784, 1.68, 16.693], [0.618, 2.131, 18.512], [0.565, 5.577, 20.703], [9.971, 8.839, 17.081], [1.815, 5.58, 22.291], [7.07, 5.583, 22.292], [1.947, 7.169, 18.43], [4.703, 9.237, 16.979], [0.731, 5.418, 16.537], [9.652, 0.334, 21.186], [3.286, 9.085, 20.907], [2.962, 0.333, 22.722], [3.287, 5.584, 20.905], [0.562, 2.081, 20.705], [8.218, 0.331, 22.714], [4.403, 0.334, 21.198], [7.401, 1.765, 16.903], [8.567, 7.355, 17.488], [0.878, 8.998, 18.507], [5.998, 9.09, 18.584], [4.403, 3.835, 21.195], [9.962, 5.451, 13.488], [1.446, 3.604, 15.986], [4.777, 3.845, 19.144], [0.564, 9.078, 20.705], [8.535, 2.082, 20.898], [1.816, 2.082, 22.291], [2.961, 7.333, 22.72], [0.798, 5.412, 18.569], [10.225, 1.352, 13.886], [4.667, 5.417, 14.721], [2.195, 9.198, 16.925], [4.571, 1.283, 14.854], [6.149, 9.993, 14.406], [8.327, 5.7, 16.486], [6.086, 3.636, 15.569], [0.695, 7.348, 14.439], [7.142, 0.245, 18.813]]}, "structure_after_r2SCAN": {"cell_angstrom": [10.5, 10.5, 28.0], "elements": "O O Si O O O O O O O Si O O O Si Si O O Si Si O O Si Si O O Si O Si Si O Si Si Si Si Si O Si Si O Si O Si O O O O O Si O O O O O O Si O O O O O O O Si O O Si O O O O O O Hf Hf Hf O O O Hf O O O O O Hf O O O Hf Hf Hf O O O Hf O O O O O Hf O O O O O O O Hf O O O O Hf O Hf O O Hf Hf O O O Hf O O O O O Hf O Hf Hf Hf Hf O Hf O O O Hf O Hf In In O O Ba O O Ba O", "tags": "101000101101001011110110100000111000111111111010111100001000001000010111221122212111221111121222212112122121221211111212211122222221111211122221111111111", "positions_angstrom": [[8.414, 8.875, 10.1], [10.096, 2.97, 6.202], [1.091, 9.754, 11.435], [10.276, 7.886, 8.325], [8.275, 9.634, 7.682], [0.673, 5.413, 7.444], [8.304, 4.826, 10.511], [6.567, 9.819, 5.537], [1.176, 6.271, 9.88], [0.998, 0.514, 12.384], [7.968, 6.648, 6.551], [6.083, 6.439, 13.521], [10.433, 0.871, 7.747], [6.603, 4.826, 8.543], [6.316, 7.2, 12.166], [10.237, 1.318, 6.192], [6.301, 1.723, 12.206], [4.767, 1.472, 16.654], [7.914, 1.665, 12.101], [2.283, 5.494, 10.791], [8.426, 7.992, 5.695], [3.861, 2.028, 11.173], [5.127, 2.827, 11.837], [3.906, 7.888, 8.101], [3.509, 6.516, 11.068], [9.047, 0.356, 5.568], [1.273, 0.52, 8.578], [5.052, 3.951, 6.722], [8.095, 9.594, 6.069], [8.754, 8.41, 8.634], [5.854, 3.81, 10.766], [3.756, 8.109, 11.081], [3.165, 2.623, 9.844], [2.573, 0.771, 6.038], [4.541, 2.48, 7.172], [5.128, 10.182, 6.202], [2.448, 8.858, 11.709], [4.721, 2.235, 15.155], [8.707, 9.076, 11.653], [7.697, 8.081, 12.435], [6.742, 4.983, 10.143], [5.104, 8.353, 11.984], [0.376, 4.305, 12.66], [2.799, 4.19, 10.012], [1.729, 5.194, 12.279], [2.347, 10.496, 7.474], [8.479, 2.228, 10.683], [4.578, 6.407, 7.952], [9.275, 3.577, 10.201], [10.544, 3.656, 11.187], [6.352, 6.434, 10.75], [7.474, 8.426, 16.415], [7.896, 7.128, 8.12], [5.435, 1.147, 6.884], [3.135, 2.264, 6.376], [9.962, 4.317, 7.164], [8.285, 0.063, 12.123], [4.354, 2.448, 8.779], [2.32, 7.533, 7.862], [6.473, 6.124, 6.194], [8.878, 5.3, 6.441], [1.109, 0.936, 5.357], [4.049, 8.575, 9.563], [0.96, 6.769, 8.338], [9.624, 3.639, 8.611], [4.681, 8.892, 7.088], [5.628, 5.337, 7.345], [1.852, 1.85, 9.312], [3.78, 10.468, 5.278], [10.296, 8.778, 11.881], [8.569, 2.274, 13.47], [0.983, 10.004, 9.819], [5.908, 5.034, 20.183], [7.163, 1.532, 21.765], [8.069, 3.084, 15.705], [6.199, 1.532, 18.069], [8.631, 5.036, 20.37], [5.909, 1.532, 20.183], [5.871, -0.217, 22.14], [3.593, 7.047, 16.704], [5.869, 6.788, 22.139], [1.935, 3.278, 17.733], [0.907, 3.092, 13.674], [10.083, 2.27, 16.041], [0.616, 3.284, 22.131], [9.747, 6.784, 20.658], [1.978, -0.142, 18.376], [9.954, 6.596, 18.494], [4.532, 3.713, 12.987], [3.348, -0.097, 16.923], [8.704, -0.459, 16.68], [7.165, 8.53, 21.765], [4.693, -0.227, 18.536], [3.383, 1.535, 20.379], [5.911, 8.529, 20.181], [9.746, 3.284, 20.657], [0.617, -0.217, 22.132], [7.2, 6.676, 18.283], [8.633, 8.533, 20.371], [7.244, 3.288, 17.644], [5.102, 5.564, 16.435], [4.495, 6.787, 20.669], [9.975, -0.132, 18.265], [8.312, 6.782, 22.188], [3.058, 3.284, 22.191], [4.685, 6.905, 18.537], [5.87, 3.286, 22.14], [3.158, 6.437, 14.879], [8.31, 3.284, 22.183], [1.908, 8.533, 21.765], [10.056, 3.291, 18.578], [0.616, 6.784, 22.132], [3.565, 3.392, 15.329], [9.362, -0.364, 14.811], [6.005, 4.89, 18.068], [1.881, 1.225, 16.192], [0.706, 1.614, 17.995], [0.659, 5.028, 20.175], [10.05, 8.254, 16.589], [1.909, 5.032, 21.763], [7.164, 5.034, 21.764], [2.012, 6.69, 18.001], [4.776, 8.755, 16.468], [0.755, 5.003, 16.114], [9.746, -0.215, 20.659], [3.381, 8.536, 20.379], [3.057, -0.215, 22.194], [3.382, 5.036, 20.377], [0.656, 1.532, 20.177], [8.312, -0.217, 22.186], [4.497, -0.215, 20.67], [7.499, 1.161, 16.296], [8.62, 6.754, 16.946], [0.942, 8.503, 18.017], [6.082, 8.539, 18.079], [4.497, 3.286, 20.668], [9.883, 5.286, 13.367], [1.61, 3.261, 15.606], [4.903, 3.294, 18.61], [0.658, 8.529, 20.177], [8.629, 1.533, 20.371], [1.91, 1.534, 21.763], [3.055, 6.784, 22.192], [0.84, 4.931, 18.113], [10.382, 1.169, 13.988], [4.744, 5.134, 14.393], [2.252, 8.705, 16.443], [4.383, 0.947, 14.285], [6.177, 9.781, 14.188], [8.235, 5.074, 16.046], [6.128, 3.093, 15.032], [0.782, 7.238, 14.175], [7.238, -0.295, 18.301]]}, "run_times": ["melt and quench of 2 cells with the learned potential PET-MAD, 64 runs (153 atoms): 2,117 to 4,718 s each on 4 vCPUs (AMD EPYC, Intel Xeon).", "r²SCAN relaxation, 128 runs (153 atoms): 93 to 873 s each on 16 vCPUs (AMD EPYC, Intel Xeon).", "HSE06 single point, 4 runs (153 atoms): 339 to 853 s each on 16 vCPUs (AMD EPYC, Intel Xeon)."]}